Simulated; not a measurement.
{"formula": "Ca2Pd7Si4", "space_group": "Pmn2_1", "property": "relaxed structure and formation energy", "method": {"name": "r²SCAN", "program": "dft", "known_error": "On alloys and other crystals with few anions or none in our tests, it missed measured formation enthalpies by 0.05 eV per atom and volumes by 1.5% on average. Its competing phases and elements may have used any of our builds. Put on one zero, their energies agreed within 0.13 meV per atom in nine of ten, but about one magnetic run in fifty ended in another state."}, "notes": ["A learned potential took the relaxation's first steps, and DFT finished it. No distortion of lower symmetry was looked for, except any that an order of spins or orbitals brings, so the crystal may be unstable against one.", "The hull is built from a list of measured and predicted phases of these elements, in the same method. Most of those were relaxed by a learned potential and then loosely by DFT, which in a few left the potential's cell as it was.", "In our tests the cohesive energies of 22 transition metals missed by 0.4 eV per atom on average, and a compound carries its elements' errors in proportion.", "The states at the Fermi level are averaged over about 0.1 eV.", "A label such as Ca1 counts that element's sites, in the structure's order.", "The formation energy is relative to fcc Ca, fcc Pd (ferromagnetic in r²SCAN, unlike the real metal; the moments lower that metal by about 10 meV per Pd atom) and diamond Si.", "Our list of phases has no other structure of this formula, so none was compared."], "values": {"formation_energy_eV_per_atom": -0.804, "energy_above_hull_meV_per_atom": 0, "cohesive_energy_eV_per_atom": 4.77, "band_gap_eV": 0.0, "states_at_fermi_level_per_eV_per_atom": 0.33, "unenhanced_sommerfeld_coefficient_mJ_per_K2_per_mol_of_atoms": 0.78, "density_g_per_cm3": 7.14, "volume_Å3_per_atom": 16.76, "magnetic_order": "none", "dimensions_of_bonding": 3, "is_polar": true, "nearest_neighbours_Å": {"Pd–Si": 2.34, "Ca–Si": 3.03}, "neighbours": {"Ca1": "5 Si (1 at 3.07, 2 at 3.29 and 2 at 3.31 Å) and 11 Pd at 3.10 to 3.61 Å", "Ca2": "6 Si (2 at 3.03, 2 at 3.09 and 2 at 3.11 Å) and 10 Pd at 3.13 to 3.45 Å", "Pd1": "3 Si (1 at 2.35 and 2 at 2.41 Å), 6 Pd at 2.75 to 3.22 Å and 3 Ca (2 at 3.19 and 1 at 3.45 Å)", "Pd2": "3 Si (1 at 2.34 and 2 at 2.50 Å), 6 Pd (1 at 2.75, 4 at 2.88 and 1 at 3.22 Å) and 3 Ca (2 at 3.20 and 1 at 3.33 Å)", "Pd3": "4 Si (1 at 2.43 and 3 at 2.51 Å), 4 Pd (2 at 2.78 and 2 at 2.82 Å) and 4 Ca (1 at 3.34, 2 at 3.40 and 1 at 3.53 Å)", "Pd4": "4 Si (1 at 2.44, 1 at 2.50 and 2 at 2.57 Å), 5 Pd (1 at 2.75, 2 at 2.78 and 2 at 2.81 Å) and 3 Ca (2 at 3.13 and 1 at 3.45 Å)", "Pd5": "3 Si (1 at 2.34 and 2 at 2.48 Å), 7 Pd at 2.74 to 2.88 Å and 2 Ca at 3.21 and 3.28 Å", "Pd6": "4 Si (1 at 2.42, 2 at 2.56 and 1 at 2.57 Å), 5 Pd (1 at 2.74, 2 at 2.82 and 2 at 2.95 Å) and 2 Ca at 3.10 Å", "Pd7": "4 Si (1 at 2.44, 1 at 2.47 and 2 at 2.59 Å), 3 Pd (1 at 2.75 and 2 at 2.88 Å) and 4 Ca (2 at 3.15 and 2 at 3.61 Å)", "Si1": "6 Pd at 2.34 to 2.59 Å and 3 Ca (1 at 3.07 and 2 at 3.31 Å)", "Si2 and Si3": "7 Pd at 2.34 to 2.57 Å and 2 Ca at 3.03 to 3.09 Å", "Si4": "5 Pd (1 at 2.42, 2 at 2.44 and 2 at 2.51 Å) and 4 Ca (2 at 3.11 and 2 at 3.29 Å)"}, "shortest_distances_of_other_pairs_Å": {"Si–Si": 3.93, "Ca–Ca": 3.94}, "lowest_mixture_of_other_formulas": [{"formula": "CaPd3Si2", "space_group": "Imm2", "share_of_atoms": 0.797, "formation_energy_eV_per_atom": -0.814, "structure_is_by_analogy": true}, {"formula": "Ca3Pd20Si6", "space_group": "Fm-3m", "share_of_atoms": 0.203, "formation_energy_eV_per_atom": -0.747, "structure_is_from": "Alexandria"}], "energy_above_that_mixture_meV_per_atom": -3}, "structure": {"cell": {"a": 3.94, "b": 9.863, "c": 11.213}, "sites": [["Ca", "2a", 0, 0.049, 0], ["Ca", "2a", 0, 0.4439, 0.2264], ["Pd", "2a", 0, 0.079, 0.6936], ["Pd", "2a", 0, 0.192, 0.4246], ["Pd", "2a", 0, 0.3986, 0.931], ["Pd", "2a", 0, 0.441, 0.5341], ["Pd", "2a", 0, 0.7461, 0.1043], ["Pd", "2a", 0, 0.7819, 0.3463], ["Pd", "2a", 0, 0.805, 0.7378], ["Si", "2a", 0, 0.0286, 0.2733], ["Si", "2a", 0, 0.3146, 0.7273], ["Si", "2a", 0, 0.6525, 0.9129], ["Si", "2a", 0, 0.6884, 0.5463]], "relaxed_in": "r²SCAN", "before_relaxation": {"source": "a guess, made by putting other elements into another crystal's structure, and relaxing or resizing it with learned potentials", "space_group": "Pmn2_1", "cell": {"a": 3.949, "b": 9.886, "c": 11.209}, "sites": [["Ca", "2a", 0, 0.0498, 0], ["Ca", "2a", 0, 0.444, 0.2242], ["Pd", "2a", 0, 0.0767, 0.6944], ["Pd", "2a", 0, 0.1964, 0.4236], ["Pd", "2a", 0, 0.396, 0.927], ["Pd", "2a", 0, 0.4457, 0.5332], ["Pd", "2a", 0, 0.7452, 0.1032], ["Pd", "2a", 0, 0.7849, 0.3445], ["Pd", "2a", 0, 0.8034, 0.7385], ["Si", "2a", 0, 0.0301, 0.2739], ["Si", "2a", 0, 0.3126, 0.723], ["Si", "2a", 0, 0.6493, 0.9126], ["Si", "2a", 0, 0.6942, 0.5448]]}}, "notes_on_the_results": {"notes": ["The relaxed crystal is itself among the listed phases, one built by analogy with a form of Ca₂Ni₇P₄.", "No lower state came from starting with parallel spins."]}, "run_times": {"relaxation_and_ground_state": ["The learned potential PET-MAD, first guess at the structure, which DFT may not use (26 atoms): 10 s on 4 vCPUs (Intel Xeon).", "r²SCAN single point (26 atoms, 20 k-points, spin-polarised): 37 s on 4 vCPUs (AMD EPYC).", "r²SCAN single point, 4 runs (26 atoms): from 16 s (84 k-points, light settings) to 29 s (84 k-points, spin-polarised, light settings) on 16 vCPUs (AMD EPYC), summing to 92 s.", "r²SCAN relaxation, 2 runs (26 atoms, 5 steps): 30 s (96 k-points) and 45 s (216 k-points) on 16 vCPUs (AMD EPYC).", "r²SCAN single point with band energies (26 atoms, 108 k-points, bands at 117 k-points): 59 s on 16 vCPUs (AMD EPYC).", "Together these used 63 vCPU-minutes."]}}